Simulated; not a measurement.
{"formula": "CaRhSn", "space_group": "P4/nmm", "property": "relaxed structure and formation energy", "method": {"name": "r²SCAN+rVV10", "program": "dft"}, "notes": ["The values with spin–orbit coupling rest on a further run, with no atom moved. All the others leave it out.", "The hull is built from a list of measured and predicted phases of these elements, in the same method. Most of those were relaxed by a learned potential and then loosely by DFT, which in a few left the potential's cell as it was.", "In our tests the cohesive energies of 22 transition metals missed by 0.4 eV per atom on average, and a compound carries its elements' errors in proportion.", "The states at the Fermi level are averaged over about 0.1 eV.", "The formation energy is relative to fcc Ca, fcc Rh and grey Sn."], "caution": "Some of these results are doubtful; see the notes after them.", "values": {"formation_energy_eV_per_atom": -0.734, "energy_above_hull_meV_per_atom": 21, "cohesive_energy_eV_per_atom": 4.57, "band_gap_eV": 0.0, "states_at_fermi_level_per_eV_per_atom": 0.55, "unenhanced_sommerfeld_coefficient_mJ_per_K2_per_mol_of_atoms": 1.3, "density_g_per_cm3": 6.33, "volume_Å3_per_atom": 22.88, "magnetic_order": "none", "formation_energy_with_spin_orbit_eV_per_atom": -0.732, "band_gap_with_spin_orbit_eV": 0.0, "states_at_fermi_level_with_spin_orbit_per_eV_per_atom": 0.56, "dimensions_of_bonding": 3, "is_polar": false, "nearest_neighbours_Å": {"Rh–Sn": 2.66, "Ca–Rh": 3.1}, "neighbours": {"Ca": "4 Rh at 3.10 Å and 5 Sn (4 at 3.20 and 1 at 3.36 Å) [1 more Sn at 3.66 Å]", "Rh": "4 Sn at 2.66 Å, 4 Ca at 3.10 Å and 4 Rh at 3.13 Å", "Sn": "4 Rh at 2.66 Å and 5 Ca (4 at 3.20 and 1 at 3.36 Å) [1 more Ca at 3.66 Å]"}, "lowest_mixture_of_other_formulas": [{"formula": "Ca3Rh2Sn2", "space_group": "Pbcm", "share_of_atoms": 0.5, "formation_energy_eV_per_atom": -0.755, "structure_is_from": "Alexandria"}, {"formula": "Ca4Rh7Sn6", "space_group": "Im-3m", "share_of_atoms": 0.405, "formation_energy_eV_per_atom": -0.684, "structure_is_by_analogy": true}, {"formula": "CaRhSn2", "space_group": "Cmcm", "share_of_atoms": 0.095, "formation_energy_eV_per_atom": -0.723, "structure_is_from": "the Materials Project"}], "energy_above_that_mixture_meV_per_atom": -10}, "structure": {"origin_choice": 2, "cell": {"a": 4.423, "c": 7.02}, "sites": [["Ca", "2c", 0.25, 0.25, 0.3101], ["Rh", "2a", 0.75, 0.25, 0], ["Sn", "2c", 0.25, 0.25, 0.7886]], "relaxed_in": "r²SCAN+rVV10", "before_relaxation": {"source": "a guess, made by putting other elements into a known structure and scaling its cell", "space_group": "P4/nmm", "origin_choice": 2, "cell": {"a": 4.027, "c": 7.873}, "sites": [["Ca", "2c", 0.25, 0.25, 0.3138], ["Rh", "2a", 0.75, 0.25, 0], ["Sn", "2c", 0.25, 0.25, 0.8466]]}}, "notes_on_the_results": {"notes": ["DFT reaches this structure both by itself and after a learned potential has taken the relaxation's first steps. No distortion of lower symmetry was looked for, except any that an order of spins or orbitals brings, so the crystal may be unstable against one.", "The crystal's relaxation moved far from the starting structure.", "The crystal's strongest bonds, judged by their lengths, formed layers before its relaxation, and now form a three-dimensional network. A bond that joins them, Ca–Sn, has shortened from 4.19 to 3.36 Å.", "The crystal lies 21 meV per atom above another structure of this formula, one from OQMD in space group Pnma. That structure has a formation energy of −0.755 eV per atom and 21.7 Å³ per atom, and is listed with 12 atoms in its primitive cell. On its own mesh of k-points, that structure's gap is zero in r²SCAN+rVV10.", "No lower state came from starting with parallel or opposed spins."], "on_the_method": {"known_error": "On compounds with a large volume per atom in our tests, it missed measured formation enthalpies by 0.06 eV per atom and volumes by 1.7% on average. Its competing phases and elements may have used any of our builds. Put on one zero, their energies agreed within 0.13 meV per atom in nine of ten, but about one magnetic run in fifty ended in another state."}}, "run_times": {"relaxation_and_ground_state": ["The learned potential PET-MAD, first guess at the structure, which DFT may not use (6 atoms): 24 s on 4 vCPUs (Intel Xeon).", "r²SCAN+rVV10 single point, 10 runs: from 7 s to 32 s (both of those: 6 atoms, 256 k-points, spin-polarised, light settings) on 4 vCPUs, summing to 2.5 min.", "r²SCAN+rVV10 single point, 2 runs (12 atoms, 128 k-points, spin-polarised, light settings): 9 to 12 s each on 16 vCPUs (Intel Xeon).", "r²SCAN+rVV10 relaxation, 3 runs (6 atoms): from 11 s (128 k-points, 7 steps) to 21 s (294 k-points, 5 steps) on 4 vCPUs, summing to 46 s.", "r²SCAN+rVV10 single point with band energies (6 atoms, 384 k-points, bands at 165 k-points): 3 s on 16 vCPUs (AMD EPYC).", "r²SCAN+rVV10 single point with density of states (6 atoms, 128 k-points, 1,024-point k-mesh for the density of states): 28 s on 4 vCPUs (Intel Xeon).", "r²SCAN+rVV10+SOC single point with density of states (6 atoms, 128 k-points, 1,024-point k-mesh for the density of states): 12 s on 16 vCPUs (AMD EPYC).", "Together these used 26 vCPU-minutes."]}}